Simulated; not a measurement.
{"formula": "CaRu2As2", "space_group": "I4/mmm", "property": "band gap", "method": {"name": "HSE06, without phonons or spin–orbit coupling", "program": "dft", "known_error": "In our tests HSE06 closed several narrow gaps, of up to 0.3 eV, and an optical one of 0.75 eV. A zero can also be false where the real crystal has a lower symmetry."}, "structure": {"cell": {"a": 4.179, "c": 10.366}, "sites": [["Ca", "2a", 0, 0, 0], ["Ru", "4d", 0, 0.5, 0.25], ["As", "4e", 0, 0, 0.3664]], "relaxed_in": "r²SCAN", "starting_structure": "a calculated one from the Materials Project"}, "values": {"band_gap_eV": 0.0}, "ground_state": {"method": "r²SCAN", "program": "dft", "energy_above_hull_meV_per_atom": 0, "band_gap_eV": 0.0, "magnetic_order": "none"}, "run_times": {"this_property": ["HSE06 single point with band energies (5 atoms, 243 k-points, bands at 6 k-points): 58 s on 16 vCPUs (Intel Xeon)."]}}